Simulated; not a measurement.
{"formula": "TaVO4", "space_group": "I4_1md", "property": "magnetic ground state among collinear orders", "method": {"name": "r²SCAN+U (U = 1 eV on V)", "program": "dft", "known_error": "On oxides and halides with a U in our tests, it told rightly whether a magnet has a net moment or is an antiferromagnet in 158 of 184, missed measured ordered moments by 0.3 μB on average, and gave an order to 10 of 11 that really have none."}, "notes": ["The moments are spins alone, and a site's is that within a sphere whose radius is about 0.4 of its atom's shortest bond.", "The values with spin–orbit coupling rest on a further run, with no atom moved and the spins started along c. All the others leave it out.", "In our tests on oxides, the gap in r²SCAN with a U missed measured ones by 0.5 eV on average, and was about as often too wide as too narrow."], "caution": "Some of these results are doubtful; see the notes after them.", "structure": {"cell": {"a": 6.614, "c": 6.09}, "sites": [["Ta", "4a", 0, 0, 0], ["V", "4a", 0, 0, 0.4882], ["O", "8b", 0, 0.2991, 0.4809], ["O", "8b", 0, 0.3022, 0.9948]], "relaxed_in": "r²SCAN+U (U = 1 eV on V)", "starting_structure": "a calculated one from the Materials Project"}, "values": {"magnetic_order": "ferromagnetic", "kind_of_order_is_decided_in_this_method": true, "net_moment_μB_per_formula_unit": 2.0, "magnetisation_T": 0.35, "site_moments_μB": {"V": 1.54}, "with_spin_orbit": {"sizes_of_spin_moments_μB": {"V": 1.54}, "net_spin_moment_μB_per_formula_unit": 2.0}, "without_it_on_the_same_k_points": {"sizes_of_spin_moments_μB": {"V": 1.54}, "net_spin_moment_μB_per_formula_unit": 2.0}, "list_of_orders": [{"order": "parallel spins", "energy_meV_per_magnetic_atom": 0}, {"order": "spins opposed in 1/4 of the V–V pairs at 3.64 Å and half at 5.58 Å", "energy_meV_per_magnetic_atom": 6.1}, {"order": "spins opposed in half of the V–V pairs at 3.64 Å and half at 5.58 Å", "energy_meV_per_magnetic_atom": 15.8}, {"order": "spins opposed in half of the V–V pairs at 3.64 Å and all at 5.58 Å", "energy_meV_per_magnetic_atom": 18.3}, {"order": "spins opposed in all of the V–V pairs at 3.64 Å and none at 5.58 Å", "energy_meV_per_magnetic_atom": 33}]}, "ground_state": {"method": "r²SCAN+U", "program": "dft", "energy_above_hull_meV_per_atom": 0}, "notes_on_the_results": {"notes": ["By their coarse meshes of k-points, the list's energies can be several meV off.", "This is the lowest state found from seven collinear starts. The list's distances and energies, per V, are from rougher runs with fewer k-points, on the structure relaxed from parallel spins. With the full k-points, and relaxed only where that promised a gain, the best other state lies 6.3 meV per V higher. The list leaves out further states, from +23 up.", "The electrons with a U may settle in several states, and this is the lowest that a search found in this cell."]}}